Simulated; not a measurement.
{"formula": "Nb2TeO8", "space_group": "C2/m", "property": "band gap under pressure", "method": {"name": "r²SCAN, from cells of slightly less and more volume with the shape and atoms relaxed, at 0 K", "program": "dft", "known_error": "In our tests of r²SCAN on nine mostly stiff crystals without moments, the gap's dE/d ln V was on average 1.0 eV from the measured one and its dE/dP 7 meV per GPa, though a soft crystal's error per GPa can be many times that."}, "notes": ["The slopes leave out spin–orbit coupling, which can change them.", "The remaining notes are on the crystal's structure and ground state.", "The gap in r²SCAN is typically 20 to 30% too narrow, by our tests."], "caution": "Some of these results are doubtful; see the notes after them.", "structure": {"cell": {"a": 9.078, "b": 6.009, "c": 5.755, "beta": 96.58}, "sites": [["Nb", "4i", 0.3725, 0, 0.3023], ["Te", "2a", 0, 0, 0], ["O", "4i", 0.1589, 0, 0.2449], ["O", "4i", 0.3928, 0, 0.6188], ["O", "8j", 0.1013, 0.2223, 0.8427]], "relaxed_in": "r²SCAN", "starting_structure": "a calculated one from the Alexandria database"}, "values": {"gap_slope_with_pressure_meV_per_GPa": null, "gap_slope_with_log_volume_eV": null, "least_direct_gap_slope_with_log_volume_eV": 0.95, "hydrostatic_bulk_modulus_GPa": 12.1}, "ground_state": {"method": "r²SCAN", "program": "dft", "energy_above_hull_meV_per_atom": 65, "band_gap_eV": 2.86, "band_gap_with_spin_orbit_eV": 2.86, "magnetic_order": "none"}, "notes_on_the_results": {"notes": ["With 2% less and more volume (steps of 0.02 in ln V), and the shape and atoms relaxed, the pressure changes by +0.22 and −0.26 GPa, which is a bulk modulus of 12.1 GPa. Each 1% of volume changes a by 0.07%, b by −0.18% and c by 1.18%, and the angles too.", "The r²SCAN gap changes by −21 meV when squeezed and by +4 meV when stretched. Those make no single slope, as the top of the valence bands moves to another k-point when stretched. The squeezed side alone gives a dE/d ln V of 1.07 eV and the stretched side 0.18, and neither counts as a result.", "The least direct gap changes by −17 meV when squeezed and by +21 meV when stretched, so its dE/d ln V is 0.95 eV and its dE/dP is −78.0 meV per GPa.", "Its elastic constants didn't settle whether the structure is mechanically stable, and these results are for it with its symmetry kept.", "A slope of under 1 eV in the volume is within the method's error, so even its sign is unsure."]}, "run_times": {"this_property": ["r²SCAN relaxation in a fixed cell, 9 runs (11 atoms, 240 k-points): from 9 s (2 steps) to 18 s (7 steps) on 16 vCPUs, summing to 2.1 min.", "r²SCAN single point with band energies, 3 runs (11 atoms, 60 k-points): from 10 s (bands at 74 k-points) to 12 s (bands at 80 k-points) on 4 vCPUs (AMD EPYC), summing to 34 s.", "Together these used 36 vCPU-minutes."]}}